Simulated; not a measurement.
{"formula": "La2Pd3Zn6", "space_group": "P-62m", "property": "relaxed structure and formation energy", "method": {"name": "r²SCAN", "program": "dft", "known_error": "On alloys and other crystals with few anions or none in our tests, it missed measured formation enthalpies by 0.05 eV per atom and volumes by 1.5% on average. Its competing phases and elements may have used any of our builds. Put on one zero, their energies agreed within 0.13 meV per atom in nine of ten, but about one magnetic run in fifty ended in another state."}, "notes": ["A learned potential took the relaxation's first steps, and DFT finished it. No distortion of lower symmetry was looked for, except any that an order of spins or orbitals brings, so the crystal may be unstable against one.", "The hull is built from a list of measured and predicted phases of these elements, in the same method. Most of those were relaxed by a learned potential and then loosely by DFT, which in a few left the potential's cell as it was.", "In our tests the cohesive energies of 22 transition metals missed by 0.4 eV per atom on average, and a compound carries its elements' errors in proportion.", "The states at the Fermi level are averaged over about 0.1 eV.", "A label such as Zn1 counts that element's sites, in the structure's order.", "The formation energy is relative to double hcp La, fcc Pd (ferromagnetic in r²SCAN, unlike the real metal; the moments lower that metal by about 10 meV per Pd atom) and hcp Zn.", "Our list of phases has no other structure of this formula, so none was compared."], "structure": {"cell": {"a": 7.737, "c": 4.045}, "sites": [["La", "2c", "1/3", "2/3", 0], ["Pd", "3g", 0.3919, 0, 0.5], ["Zn", "3f", 0.1881, 0, 0], ["Zn", "3g", 0.7286, 0, 0.5]], "relaxed_in": "r²SCAN", "before_relaxation": {"source": "a calculated one from the Alexandria database", "space_group": "P-62m", "cell": {"a": 7.796, "c": 4.094}, "sites": [["La", "2c", "1/3", "2/3", 0], ["Pd", "3g", 0.3933, 0, 0.5], ["Zn", "3f", 0.19, 0, 0], ["Zn", "3g", 0.7279, 0, 0.5]]}}, "values": {"formation_energy_eV_per_atom": -0.532, "energy_above_hull_meV_per_atom": 65, "cohesive_energy_eV_per_atom": 3.17, "band_gap_eV": 0.0, "states_at_fermi_level_per_eV_per_atom": 0.51, "unenhanced_sommerfeld_coefficient_mJ_per_K2_per_mol_of_atoms": 1.21, "density_g_per_cm3": 7.83, "volume_Å3_per_atom": 19.07, "magnetic_order": "none", "dimensions_of_bonding": 3, "is_polar": false, "nearest_neighbours_Å": {"Zn–Zn": 2.52, "Pd–Zn": 2.56, "La–Pd": 3.13}, "neighbours": {"La": "6 Pd at 3.13 Å and 9 Zn (3 at 3.29 and 6 at 3.49 Å)", "Pd": "5 Zn (2 at 2.56, 1 at 2.60 and 2 at 2.69 Å) and 4 La at 3.13 Å", "Zn1": "6 Zn (2 at 2.52 and 4 at 2.75 Å), 2 Pd at 2.56 Å and 2 La at 3.29 Å", "Zn2": "3 Pd (1 at 2.60 and 2 at 2.69 Å), 4 Zn at 2.75 Å and 4 La at 3.49 Å"}, "lowest_mixture_of_other_formulas": [{"formula": "LaPd2Zn3", "space_group": "P6/mmm", "share_of_atoms": 0.727, "formation_energy_eV_per_atom": -0.64, "structure_is_by_analogy": true}, {"formula": "LaZn4", "space_group": "Cmcm", "share_of_atoms": 0.151, "formation_energy_eV_per_atom": -0.372, "structure_is_from": "the Materials Project"}, {"formula": "LaPdZn2", "space_group": "Cmcm", "share_of_atoms": 0.121, "formation_energy_eV_per_atom": -0.618, "structure_is_by_analogy": true}], "energy_above_that_mixture_meV_per_atom": 65}, "notes_on_the_results": {"notes": ["No lower state came from starting with parallel spins."]}, "run_times": {"relaxation_and_ground_state": ["The learned potential PET-MAD, first guess at the structure, which DFT may not use (11 atoms): 15 s on 4 vCPUs (AMD EPYC).", "r²SCAN single point, 5 runs (11 atoms): from 14 s (225 k-points, light settings) to 28 s (588 k-points) on 4 vCPUs (AMD EPYC), summing to 1.9 min.", "r²SCAN relaxation (11 atoms, 225 k-points, 6 steps): 14 s on 16 vCPUs (AMD EPYC).", "r²SCAN single point with band energies (11 atoms, 250 k-points, bands at 120 k-points): 14 s on 16 vCPUs (AMD EPYC).", "Together these used 16 vCPU-minutes."]}}